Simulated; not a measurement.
{"formula": "BaSrBiFeO6", "space_group": "F-43m", "property": "Bader charges", "method": {"name": "r²SCAN+U (U = 2.5 eV on Fe), with Bader's analysis of the density", "program": "our DFT code", "known_error": "In our tests on over 100 crystals, our DFT code's and VASP's mean charges of an element differed by 0.01 e in the median, and by about 0.3 e at most, in perchlorates, where our DFT code's match a calculation with all the electrons."}, "notes": ["A Bader charge is not an oxidation state: in a salt it's usually smaller, and in an alloy it also counts how the atoms share the space.", "Our own script averages the atoms' charges, and gives any maximum of the density on a bond between two like atoms of a non-metal or metalloid to those atoms.", "The values leave out spin–orbit coupling.", "The remaining notes are on the crystal's structure and ground state.", "In our tests on oxides, the gap in r²SCAN with a U missed measured ones by 0.5 eV on average, and was about as often too wide as too narrow.", "r²SCAN+U can choose the wrong magnetic order, or give one to a crystal that really has none."], "caution": "The crystal's structure or ground state is in some doubt; see the notes after the results.", "values": {"mean_charges_e": {"Ba": 1.58, "Sr": 1.65, "Bi": 2.56, "Fe": 1.96, "O": -1.29}, "mean_basin_volumes_Å3": {"Ba": 21.3, "Sr": 17.1, "Bi": 11.9, "Fe": 7.3, "O": 13.3}}, "structure": {"cell": {"a": 8.191}, "sites": [["Ba", "4a", 0, 0, 0], ["Sr", "4b", 0.5, 0.5, 0.5], ["Bi", "4c", 0.25, 0.25, 0.25], ["Fe", "4d", 0.75, 0.75, 0.75], ["O", "24g", 0.5055, 0.25, 0.25]], "relaxed_in": "r²SCAN+U (U = 2.5 eV on Fe)", "starting_structure": "a calculated one from the Materials Project"}, "ground_state": {"method": "r²SCAN+U", "program": "our DFT code", "energy_above_hull_meV_per_atom": 21, "magnetic_order": "antiferromagnetic"}, "notes_on_the_results": {"notes": ["The remaining notes are on the crystal's structure and ground state.", "In its magnetic order, a distortion strains the crystal by up to 0.2%, which is averaged out in the structure that is given."]}, "run_times": {"this_property": ["Our DFT code, r²SCAN+U single point with Bader charges (20 atoms, 150 k-points, spin-polarised): 32 s on 16 vCPUs (AMD EPYC)."]}}